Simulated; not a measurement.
{"capacitor": "A film of wurtzite AlN (0001), 8 cation planes thick, at the polar bulk's lattice, between Cr(001) electrodes", "model": "It's a periodic stack at 0 K, which starts as one domain with abrupt, coherent interfaces, though the search may move their outermost anions. One slab of the electrode joins the film's top to the next image's bottom, which shorts the capacitor. The cell's area is 58.3 Å², each plane has 7 of the film's cations, and the electrodes are strained onto it. Unless a change is named, the film starts stoichiometric, in whole bilayers. Polarisation is counted from the flat, layered form's, so it points to the metal-polar face.", "method": "Plane-wave PAW DFT in VASP 6.6.1 at 520 eV, with 3 irreducible k-points, Gaussian smearing of 0.15 eV and no spin. For each face the learned potential PET-MAD proposed structures, from a basin-hopping search of the registry and the outermost atoms' places, at one orientation of the electrode. Where it found several low ones, they were ranked by three DFT steps each, in a film of 6 cation planes whose middle was held as in the bulk. The whole stack's atoms and its third cell vector were then relaxed in r²SCAN+rVV10, with PET-MAD proposing the steps. Every other method is a single point on that structure. A barrier is the distance from the Fermi level to the film's band edge, extrapolated to its outermost cations along the straight line of the electrostatic potential at its middle's atoms, whose slope is the field. In a polar (001) fluorite that line is fitted with a tail from each face, which falls to 31% a plane, so its field is the one that the middle would have without the faces' distortions. r²SCAN+rVV10's edges are those of a crystal that repeats the film's middle, on a Γ-centred mesh and without spin–orbit coupling. Each other method's edges are those, moved by its difference from r²SCAN+rVV10 in the bulk. r²SCAN+rVV10, PBEsol, LDA and RPBE, whose gaps are too small, are each self-consistent in the whole stack. The values with HSE06's edges keep r²SCAN+rVV10's potential and Fermi level in the stack. The polarisation is the Berry phase of the crystal that repeats the middle, and the displacement field adds the electrons' response to the film's field, by PBEsol's optical permittivity. A layer's offset is null where it lacks a fifth or more of the bulk's anions. A contact is a pair within 1.2 times the sum of its covalent radii, and isn't a bond where anions lie between two metals.", "known_errors": "These ideal interfaces miss our marks against measured ones, which are rough, oxidised and full of defects. Our 52 barriers with HSE06's edges are a mean of 0.6 eV (28%) off, counting three that we couldn't calculate as wholly wrong, and their changes between electrodes 0.47 eV (94%), with 71% of signs right. In GaN the Fermi level always came out too near the valence band, by up to 1.2 eV. In our own tests, HSE06 in the whole stack differed from its edges alone by a mean of 0.15 eV, and by up to 0.7 (25%). An electrode twice as thick moved two stacks' barriers by up to 0.07 eV (3%), and Quantum ESPRESSO matched VASP's PBEsol barriers to a mean of 0.01 eV (under 1%). The barriers' changes on switching also miss our mark. Eight are a mean of 0.7 eV (130%) from measured ones, which is worse than guessing no change. SrRuO₃'s screening length on BaTiO₃ is 2.1 and 3.4 times two measured ones. An electrode twice as thick moved two stacks' changes by 0.05 eV (14 and 10%). Faces of nearly the same energy can have very different barriers, and the search can miss a lower one. Between HfO₂, Hf₀.₅Zr₀.₅O₂ and ZrO₂ on one electrode, beyond the usual shift between those films, 30% of the barriers differed by over 0.25 eV (14% of their mean), and the worst by 2.5 eV, which can reverse the change on switching. So such a difference may come from the face that was found, and not from the film or electrode.", "numerical_checks": "The relaxation took 8 DFT points, and left a largest force of 0.018 eV/Å. A single point with spin ended with moments of up to 2.10 µB, on Cr, and an energy 5.209 eV a cell lower. A finer k-mesh moves PBEsol's barriers by up to 0.003 eV (0.1% of its gap), and the voltage across the film from 0.015 to 0.010 V. Spin moves r²SCAN+rVV10's barriers by up to 0.227 eV (4.6% of its gap), and the voltage across the film from 0.008 to -0.161 V.", "doubts": ["Some of these results are doubtful; see the notes after them."], "the_film's_bulk": {"lattice": "stress-free", "atoms_in_its_cell": 4, "that_cell's_r²SCAN+rVV10_edges_A": [3.101, 3.101, 4.968], "angles_deg": [90.0, 90.0, 120.0], "gaps_eV": {"r²SCAN+rVV10": 4.93, "PBEsol": 4.22, "LDA": 4.32, "RPBE": 4.34, "TASK": 6.01, "HSE06": 5.67}, "the_polar_phase's_r²SCAN+rVV10_polarisation_across_the_film_uC_per_cm2": 135.2, "its_PBEsol_optical_permittivity": 4.7}, "the_electrodes": {"crystal": "bcc Cr", "face": "Cr(001)", "r²SCAN+rVV10_bulk_a_b_c_A": [2.82, 2.82, 2.82], "principal_strains_to_fit_the_film_percent": [-3.8, -4.8], "atomic_planes": 7, "atoms_in_its_first_plane": {"Cr": 8}}, "on_switching": {"about": "The downward state is the upward one inverted. Each polarity has its own lowest interfaces, so these include any change in their bonding or registry, which a real electrode may not follow. The effective screening length is ε₀ times the barrier's change over the displacement field's, and is negative where that bonding outweighs the imperfect screening.", "either_electrode": {"electron_barrier_with_the_polarisation_pointing_away_less_towards_it_eV": {"r²SCAN+rVV10": -0.01, "PBEsol": -0.01, "LDA": 0.0, "RPBE": -0.03, "the_methods_agree_in_sign": "too close to tell", "PBEsol_on_a_finer_k-mesh": -0.01, "r²SCAN+rVV10_with_spin": 0.16}, "r²SCAN+rVV10_effective_screening_length_A": 0.0}}, "polarised_upwards": {"outcome": "It stays polar, with 100% of the bulk's polarisation across its middle.", "between_the_outermost_cation_planes_A": 17.42, "barriers_at_the_bottom_and_top_eV": {"HSE06's edges on r²SCAN+rVV10's line-up": {"for_electrons": [2.44, 2.45], "for_holes": [3.23, 3.22]}, "r²SCAN+rVV10": {"for_electrons": [2.35, 2.36], "for_holes": [2.58, 2.57]}, "PBEsol": {"for_electrons": [1.92, 1.94], "for_holes": [2.3, 2.29]}, "LDA": {"for_electrons": [2.04, 2.04], "for_holes": [2.29, 2.29]}, "RPBE": {"for_electrons": [1.99, 2.02], "for_holes": [2.35, 2.32]}, "PBEsol_on_a_finer_k-mesh": {"for_electrons": [1.93, 1.94], "for_holes": [2.3, 2.29]}, "r²SCAN+rVV10_with_spin": {"for_electrons": [2.58, 2.42], "for_holes": [2.35, 2.51]}}, "upward_field_in_the_film_MV_per_cm": {"r²SCAN+rVV10": 0.0, "PBEsol": 0.1, "LDA": 0.0, "RPBE": 0.2}, "r²SCAN+rVV10_in_the_middle": {"upward_polarisation_of_its_structure_at_no_field_uC_per_cm2": 135.2, "upward_displacement_field_uC_per_cm2": 135.2, "strain_across_the_film_percent": -0.1}, "r²SCAN+rVV10_cation_planes_from_the_bottom": {"height_A": [0.0, 2.48, 4.96, 7.45, 9.93, 12.41, 14.9, 17.42], "cations'_offset_above_their_layer's_anions_A": [0.57, 0.58, 0.59, 0.59, 0.59, 0.59, 0.59, 0.62], "that_offset_in_the_bulk_A": [0.59, 0.59, 0.59, 0.59, 0.59, 0.59, 0.59, 0.59], "states_at_the_Fermi_level_per_eV_and_cation": [0.012, 0.00082, 9.7e-05, 1.6e-05, 5.3e-05, 0.0005, 0.0053, 0.017], "cations'_mean_Bader_charge_e": [2.39, 2.39, 2.39, 2.39, 2.39, 2.39, 2.39, 1.99]}, "r²SCAN+rVV10_interfaces": {"bottom": {"outermost_cations_to_the_electrode's_first_plane_A": 2.45, "that_plane's_buckling_A": 0.28, "outermost_non-metals'_heights_beyond_those_cations_A": {"N": [0.53, 0.53, 0.55, 0.57, 0.57, 0.63, 0.63]}, "contacts_from_the_film_to_the_electrode": [{"pair": "N–Cr", "per_nm2": 15.4, "shortest_and_mean_A": [1.95, 2.03]}, {"pair": "Al–Cr", "per_nm2": 24.0, "shortest_and_mean_A": [2.54, 2.93]}], "Bader_charge_of_the_electrode's_nearer_half_e_per_nm2": 4.55, "outermost_non-metals'_mean_Bader_charges_e": {"N": -2.2}, "search": "Of 192 structures relaxed on PET-MAD, no other was distinct and low enough to try in DFT."}, "top": {"outermost_cations_to_the_electrode's_first_plane_A": 2.17, "that_plane's_buckling_A": 0.24, "outermost_non-metals'_heights_beyond_those_cations_A": {"N": [-0.72, -0.64, -0.63, -0.62, -0.62, -0.56, -0.56]}, "contacts_from_the_film_to_the_electrode": [{"pair": "Al–Cr", "per_nm2": 37.7, "shortest_and_mean_A": [2.59, 2.79]}], "Bader_charge_of_the_electrode's_nearer_half_e_per_nm2": -2.06, "outermost_non-metals'_mean_Bader_charges_e": {"N": -2.39}, "search": "PET-MAD relaxed 192 structures, and DFT tried 2. In J/m² over the chosen one they had 0.00, 0.22 in r²SCAN+rVV10, roughly, and 0.00, 0.24 on PET-MAD."}}, "r²SCAN+rVV10_structure": {"formula": "N56Al56Cr56", "cell_A": [[0.0, 5.371, 0.0], [-10.852, 2.685, 0.0], [5.243, -1.181, 30.826]], "only_these_atoms_are_printed": "those from 0.7 Å inside the outermost cations' planes to 3.7 Å outside", "atoms_x_y_z_A": "Cr -6.20 3.85 -2.51; Cr -9.17 3.63 -2.50; Cr -3.22 3.64 -2.50; Cr -8.57 6.38 -2.47; Cr -3.82 1.00 -2.47; Cr -0.49 3.64 -2.45; Cr -1.06 0.96 -2.45; Cr -6.19 6.38 -2.23; N -7.70 6.24 -0.63; N -4.70 6.24 -0.63; N -1.56 0.88 -0.57; N -10.84 6.25 -0.57; N -6.20 3.54 -0.55; N -9.29 3.56 -0.53; N -3.11 3.55 -0.53; Al -7.75 2.66 -0.01; Al -9.29 5.34 -0.01; Al -4.65 2.66 -0.01; Al -10.84 8.04 -0.01; Al -1.56 2.66 -0.01; Al -3.11 5.34 -0.01; Al -6.20 5.29 0.06; N -0.04 5.36 16.78; N -4.61 2.68 16.78; N -1.51 2.68 16.79; N -3.15 5.36 16.79; N -9.27 5.36 16.86; N -6.24 5.36 16.86; Al -1.61 0.89 17.38; Al -3.05 3.57 17.38; Al -9.31 3.54 17.39; Al -6.20 3.54 17.40; Al -4.69 6.27 17.43; Al -10.82 6.27 17.43; Al -7.75 6.35 17.50; Cr -0.47 5.25 19.50; Cr -4.15 2.55 19.50; Cr -1.41 2.59 19.51; Cr -3.22 5.29 19.51; Cr -9.40 5.27 19.61; Cr -6.08 5.28 19.61; Cr -8.87 2.47 19.72; Cr -6.59 2.45 19.73; Cr -2.30 3.92 21.05; Cr -2.31 1.23 21.06; Cr -4.98 3.91 21.09; Cr -10.48 3.91 21.10; Cr -7.73 3.90 21.11"}}, "notes_on_the_results": {"doubts": ["In this stack, spin moves r²SCAN+rVV10's barriers by up to 0.227 eV (4.6% of its gap), and the voltage across the film from 0.008 to -0.161 V."]}, "run_times": ["r²SCAN+rVV10 relaxation of the film's bulk crystal in VASP (4 atoms): 126 s on 32 vCPUs (AMD EPYC).", "r²SCAN+rVV10, PBEsol, LDA, RPBE, TASK band edges of the film's bulk crystal in VASP (4 atoms): 22 s on 32 vCPUs (AMD EPYC).", "HSE06 band edges of the film's bulk crystal in VASP (4 atoms): 49 s on 32 vCPUs (AMD EPYC).", "r²SCAN+rVV10 Berry phases and PBEsol optical permittivity of the film's bulk crystal in VASP (4 atoms): 206 s on 32 vCPUs (Intel Xeon).", "r²SCAN+rVV10 relaxation of an electrode's bulk crystal in VASP (2 atoms): 142 s on 16 vCPUs (AMD EPYC).", "search for an interface's structure with the learned potential PET-MAD, 2 runs (112 atoms): 416 to 596 s each on 32 vCPUs (AMD EPYC).", "first relaxation of a capacitor with the learned potential PET-MAD, 3 runs (140 to 168 atoms): 11 to 18 s each on 8 vCPUs (AMD EPYC, Intel Xeon).", "r²SCAN+rVV10 relaxation of a capacitor in VASP, with steps from PET-MAD, 3 runs (140 to 168 atoms): 2,839 to 3,531 s each on 32 vCPUs (AMD EPYC, Intel Xeon).", "r²SCAN+rVV10 single point of a capacitor in VASP, with Bader charges by critic2 (168 atoms): 1,547 s on 32 vCPUs (Intel Xeon).", "PBEsol, LDA, RPBE single points of a capacitor in VASP (168 atoms): 1,626 s on 32 vCPUs (AMD EPYC).", "PBEsol single point of a capacitor in VASP (168 atoms): 1,380 s on 32 vCPUs (AMD EPYC).", "r²SCAN+rVV10 single point of a capacitor with spin in VASP (168 atoms): 3,406 s on 32 vCPUs (Intel Xeon).", "single points of a capacitor in VASP, with no result: 2,303 s on 32 vCPUs (AMD EPYC).", "r²SCAN+rVV10 band edges and Berry phase of a crystal that repeats the film's middle in VASP (4 atoms): 43 s on 32 vCPUs (AMD EPYC)."]}